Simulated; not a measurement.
{"formula": "LaFeO3", "space_group": "Pnma", "property": "a calculation that gave no result", "of": {"calculation": "a core-hole calculation", "settings": {"element": "La", "functional": "hse06"}}, "method": {"name": "a core-hole calculation in HSE06, for the crystal as relaxed in r²SCAN+U (U = 2.5 eV on Fe)", "program": "dft"}, "notes": ["The remaining notes are on the crystal's structure and ground state.", "In our tests on oxides, the gap in r²SCAN with a U missed measured ones by 0.5 eV on average, and was about as often too wide as too narrow.", "r²SCAN+U can choose the wrong magnetic order, or give one to a crystal that really has none."], "structure": {"cell": {"a": 5.588, "b": 7.869, "c": 5.557}, "sites": [["La", "4c", 0.0328, 0.25, 0.4928], ["Fe", "4a", 0, 0, 0], ["O", "4c", 0.4838, 0.25, 0.5769], ["O", "8d", 0.2154, 0.541, 0.716]], "relaxed_in": "r²SCAN+U (U = 2.5 eV on Fe)", "starting_structure": "a measured one from the Crystallography Open Database"}, "ground_state": {"method": "r²SCAN+U", "program": "dft", "energy_above_hull_meV_per_atom": 0, "magnetic_order": "antiferromagnetic"}, "notes_on_the_results": {"notes": ["It was stopped before it finished."]}, "run_times": {"this_calculation": ["HSE06 single point (20 atoms, 32 k-points, spin-polarised): 48 s on 16 vCPUs (AMD EPYC).", "PBEsol+U DFPT permittivity and Born charges with their ground state (20 atoms, 72 k-points, further k-points of its own for the field's response, spin-polarised): 93 s on 16 vCPUs (AMD EPYC).", "pydefect, image-charge correction: 2 s on 4 vCPUs (Intel Xeon).", "HSE06 ΔSCF core-level binding energy from a ground state and a core-hole run, unfinished (80 atoms, 8 k-points, spin-polarised): 6.0 h on 32 vCPUs (AMD EPYC).", "Together these used 193 vCPU-hours."]}}